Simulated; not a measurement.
{"formula": "LiAg2PS4", "space_group": "I-42m", "property": "point defect", "of": {"defect": "interstitial Li"}, "method": {"name": "HSE06 supercell at one k-point, with the atoms held where r²SCAN left them after a search in PBEsol, and corrected for its size", "program": "VASP 6.6.1, with our DFT code for the band gap and the permittivities, and pydefect 0.10.1 for the correction"}, "notes": ["Charges from +1 to −1 were calculated, in a supercell of 48 atoms whose images lie 10.4 Å apart. There, at one mean-value k-point, away from Γ, VASP relaxed seven defect structures with PBEsol, and then, with r²SCAN, the best at each charge that the defect held. A relaxation stops, often at its first step in the second functional, once it is predicted to gain under 4 meV more in the first or 8 meV in the second, and that gain is counted. One that runs out of steps may have up to 50 meV left. The size correction (after Kumagai and Oba) uses a static permittivity of 8.2 to 8.6 by axis.", "Only its likeliest places were calculated, so a lower one may have been missed. Only the nearest neighbours are listed, so longer bonds may be left out.", "The remaining notes are on the crystal's structure and ground state.", "r²SCAN puts Cu's and Ag's filled d levels too high, so such a compound's gap is typically 0.6 to 1.1 eV too narrow, and can close."], "caution": "Some of these results are doubtful; see the notes after them.", "values": {"host_band_gap_eV": 2.76, "stable_charges": [1], "further_charges_may_be_stable": true, "transition_levels": []}, "structure": {"cell": {"a": 5.605, "c": 10.832}, "sites": [["Li", "2a", 0, 0, 0], ["Ag", "4d", 0, 0.5, 0.25], ["P", "2b", 0, 0, 0.5], ["S", "8i", 0.2147, 0.2147, 0.393]], "relaxed_in": "r²SCAN", "starting_structure": "a calculated one from the Open Quantum Materials Database"}, "ground_state": {"method": "r²SCAN", "program": "our DFT code", "energy_above_hull_meV_per_atom": 22, "magnetic_order": "none"}, "notes_on_the_results": {"notes": ["VASP then ran HSE06 on two of the defect's structures and on the perfect cell, with the atoms held. Those are the states that were stable in r²SCAN or might become so, and the hybrid hasn't tested any other charge. The valence-band top is the perfect cell's highest level, moved by r²SCAN's step from its k-point to the true top, and the gap of 2.8 eV is HSE06's by our DFT code.", "The study in r²SCAN has these doubts. A charge more negative than 0 would be unusual for this defect, and isn't counted. Whether a charge more negative than +1 is stable isn't known, since that turns on an energy that this method can't give. The hybrid ran only on its structures, so a level beside a charge of −1 isn't settled here either.", "As the Fermi level rises through the gap, the defect's charge seems to go from +1 to −1. (+1/−1) isn't settled: at a charge of 0, the search for a trapped electron found only one that has at most a quarter of its orbital on any one atom, and whose depth this method can't give. Such a carrier can still be a small polaron that one atom shares with its neighbours. By r²SCAN or r²SCAN+rVV10, with the self-interaction taken out, most that we examined had over two thirds of their orbital on seven atoms. Whatever that state's energy, the charges +1 and −1 cross 1.93 eV above the valence-band top and 0.83 eV below the conduction-band bottom, so the donor level is at least that deep. The charge of −1 may not be stable at all, since the state at a charge of 0 may lie lower.", "Counting from the valence-band top, the study from r²SCAN's energies, in the same gap, has (+1/−1) unsettled at 1.85 eV. Not all of that study's levels are settled.", "At a charge of +1, it has 6 S at 2.56 to 2.82 Å, 1 P at 2.66 Å, 2 Ag at 2.68 Å and 1 Li at 2.73 Å. At a charge of −1, it has 4 S at 2.22 to 2.69 Å, and one S atom has moved 0.9 Å towards it.", "At a charge of −1 the defect has more electrons than its kind usually holds. The extra electrons may be trapped on the host's atoms beside it, and no run shows whether they would be lower if trapped far away.", "HSE06 often makes so wide a gap too narrow, by a few tenths of an eV or, in the widest, by over 2 eV, so levels may lie further from one edge or both than is given, and one just inside the true gap may be missed."], "on_the_method": {"known_error": "This sort of defect wasn't checked systematically, but donors' levels deeper than 0.1 eV were 0.3 eV from measured ones on average, and anion vacancies' 0.5 eV."}}, "run_times": {"this_property": ["Our DFT code, r²SCAN single point (8 atoms, 75 k-points): 4 s on 4 vCPUs (AMD EPYC).", "Our DFT code, HSE06 single point with band energies (8 atoms, 75 k-points, bands at 3 k-points): 31 s on 16 vCPUs (AMD EPYC).", "Our DFT code, r²SCAN single point with band energies (8 atoms, 5×5×5 k-mesh, bands at 4 k-points): 5 s on 4 vCPUs (AMD EPYC).", "Our DFT code, r²SCAN DFPT Γ-point phonons, permittivity and Born charges with their ground state (8 atoms, 5×5×5 k-mesh, further k-points of its own for the field's response): 17 s on 16 vCPUs (AMD EPYC).", "pydefect, finite-size charge corrections, 16 runs: 1 to 3 s each on 4 vCPUs (AMD EPYC), summing to 35 s.", "Its runs, timed or not, include those on the perfect crystal, and the semilocal search for the defect's structures."]}}